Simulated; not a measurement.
{"formula": "Ag2SiTe3", "space_group": "Cc", "property": "refractive index and optical absorption", "method": {"name": "r²SCAN+rVV10 by independent particles, moved to HSE06's gap, without excitons, local fields, phonons or spin–orbit coupling", "program": "dft", "known_error": "In our tests on 54 crystals with direct gaps over 1.2 eV, it missed the refractive index measured below the gap by 3% on average, while Abbe numbers were about a quarter too high, and absorption near the edge was often only half the measured."}, "notes": ["If p, d or f levels of Te form a band edge, spin–orbit coupling mixes them, which can shrink the spread between polarisations.", "The onsets share the error of HSE06's gap. In our tests on 80 compounds of Cu or Ag, HSE06 missed the measured gap by 0.35 eV on average, and was usually too narrow.", "The remaining notes are on the crystal's structure and ground state.", "r²SCAN+rVV10 puts Cu's and Ag's filled d levels too high, so such a compound's gap is typically 0.6 to 1.1 eV too narrow, and can close.", "With spin–orbit coupling a gap in r²SCAN+rVV10 is usually too narrow, so it needn't be nearer the real one than the gap without."], "caution": "Some of these results are doubtful; see the notes after them.", "structure": {"cell": {"a": 7.431, "b": 13.48, "c": 7.399, "beta": 105.87}, "sites": [["Ag", "4a", 0, 0.0958, 0], ["Ag", "4a", 0.0325, 0.2654, 0.5385], ["Si", "4a", 0.0421, 0.42, 0.0421], ["Te", "4a", 0.3884, 0.4161, 0.1143], ["Te", "4a", 0.3988, 0.0695, 0.1777], ["Te", "4a", 0.4135, 0.2321, 0.6507]], "relaxed_in": "r²SCAN+rVV10", "starting_structure": "a guess, made by putting other elements into another crystal's structure, and relaxing or resizing it with learned potentials"}, "values": {"refractive_index_at_long_wavelengths": 3.18, "electronic_permittivity": 10.1, "refractive_index_at_589_nm": 3.44, "refractive_index_at_589_nm_by_polarisation": {"at 12° from c": 3.36, "along b": 3.36, "at 28° from a": 3.62}, "birefringence_at_long_wavelengths": 0.163, "birefringence_at_589_nm": 0.262, "abbe_number": null, "onset_of_direct_absorption_at_1_per_μm_eV": 1.23, "onset_above_band_gap_eV": 0.12, "onset_of_direct_absorption_at_10_per_μm_eV": 1.62, "direct_absorption_at_589_nm_per_μm": 17, "efficiency_of_an_ideal_solar_cell_0.5_μm_thick_by_direct_absorption_percent": 30.1}, "ground_state": {"method": "r²SCAN+rVV10", "program": "dft", "energy_above_hull_meV_per_atom": 21, "magnetic_order": "none"}, "notes_on_the_results": {"notes": ["Every transition is moved up by 0.40 eV, which makes the least direct gap 1.11 eV, as in HSE06. That is also its band gap.", "The transition across r²SCAN+rVV10's least direct gap, at Γ, is allowed: its Kane energy 2|p|²/m is 2.54 eV, as a mean over polarisations. Another strong transition lies only 0.13 eV higher, and isn't counted.", "Some polarisation reaches 1 per μm at 1.13 eV, and at 1.35 eV all of them do, a spread of 0.22 eV. The first polarisation lies at 5° from c and the last along b, 90° apart.", "Up to 8 eV, the mean ε₂, smoothed, has peaks of 10 at 3.4 eV and 10 at 4.6 eV.", "Light of 589 nm lies above the direct gap, so the index there is the real part of a complex one, which we haven't tested and which can change fast with the wavelength. The mean index doesn't rise from 656 nm to 486, where it is 3.34 and 3.26, so it has no Abbe number.", "Sunlight (AM1.5G) offers 44.0 mA/cm² above the band gap of 1.11 eV, of which a film 500 nm thick on a mirror, with no reflection at its front, absorbs 40.0. With only the radiative loss of a perfect absorber with that gap, a film's efficiency would be 30.1%.", "Spin–orbit coupling, which is left out, narrows the least direct gap by 0.18 eV, and may move the onsets by as much.", "The remaining notes are on the crystal's structure and ground state.", "Another structure of this formula, one built by analogy with a form of Ag₂SiS₃, in space group P2_1/c, lies 6 meV per atom below the crystal."]}, "run_times": {"this_property": ["HSE06 single point with band energies (12 atoms, 45 k-points, bands at 4 k-points): 71 s on 16 vCPUs (AMD EPYC).", "HSE06 single point (12 atoms, 45 k-points): 3.1 min on 16 vCPUs (AMD EPYC).", "r²SCAN+rVV10 single point with independent-particle optics, 2 runs (12 atoms, 96 k-points): 32 s (1 k-point for the optics, 20 empty bands) and 8.0 min (63 empty bands) on 16 vCPUs (AMD EPYC).", "Together these used 3.4 vCPU-hours."]}}